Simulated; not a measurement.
{"formula": "La2Pd3AgGa4", "space_group": "P-4m2", "property": "relaxed structure and formation energy", "method": {"name": "r²SCAN", "program": "dft", "known_error": "On alloys and other crystals with few anions or none in our tests, it missed measured formation enthalpies by 0.05 eV per atom and volumes by 1.5% on average. Its competing phases and elements may have used any of our builds. Put on one zero, their energies agreed within 0.13 meV per atom in nine of ten, but about one magnetic run in fifty ended in another state."}, "notes": ["A learned potential took the relaxation's first steps, and DFT finished it. No distortion of lower symmetry was looked for, except any that an order of spins or orbitals brings, so the crystal may be unstable against one.", "The hull is built from a list of measured and predicted phases of these elements, in the same method. Most of those were relaxed by a learned potential and then loosely by DFT, which in a few left the potential's cell as it was.", "In our tests the cohesive energies of 22 transition metals missed by 0.4 eV per atom on average, and a compound carries its elements' errors in proportion.", "The states at the Fermi level are averaged over about 0.1 eV.", "A label such as Pd1 counts that element's sites, in the structure's order.", "The formation energy is relative to double hcp La, fcc Pd (ferromagnetic in r²SCAN, unlike the real metal; the moments lower that metal by about 10 meV per Pd atom), fcc Ag and α-Ga.", "Our list of phases has no other structure of this formula, so none was compared."], "structure": {"cell": {"a": 4.418, "c": 10.232}, "sites": [["La", "2g", 0, 0.5, 0.2554], ["Pd", "1a", 0, 0, 0], ["Pd", "2g", 0, 0.5, 0.6258], ["Ag", "1b", 0.5, 0.5, 0], ["Ga", "1c", 0.5, 0.5, 0.5], ["Ga", "1d", 0, 0, 0.5], ["Ga", "2g", 0, 0.5, 0.869]], "relaxed_in": "r²SCAN", "before_relaxation": {"source": "a calculated one from the Alexandria database", "space_group": "P-4m2", "cell": {"a": 4.365, "c": 10.671}, "sites": [["La", "2g", 0, 0.5, 0.2607], ["Pd", "1a", 0, 0, 0], ["Pd", "2g", 0, 0.5, 0.6291], ["Ag", "1b", 0.5, 0.5, 0], ["Ga", "1c", 0.5, 0.5, 0.5], ["Ga", "1d", 0, 0, 0.5], ["Ga", "2g", 0, 0.5, 0.8654]]}}, "values": {"formation_energy_eV_per_atom": -0.759, "energy_above_hull_meV_per_atom": 24, "cohesive_energy_eV_per_atom": 4.2, "band_gap_eV": 0.0, "states_at_fermi_level_per_eV_per_atom": 0.63, "unenhanced_sommerfeld_coefficient_mJ_per_K2_per_mol_of_atoms": 1.49, "density_g_per_cm3": 8.18, "volume_Å3_per_atom": 19.97, "magnetic_order": "none", "dimensions_of_bonding": 3, "is_polar": false, "nearest_neighbours_Å": {"Pd–Ga": 2.49, "Ag–Ga": 2.58, "La–Ga": 3.34}, "neighbours": {"La": "8 Ga (4 at 3.34 and 4 at 3.37 Å), 6 Pd (4 at 3.35 and 2 at 3.42 Å) and 2 Ag at 3.42 Å", "Pd1": "4 Ga at 2.58 Å, 4 Ag at 3.12 Å and 4 La at 3.42 Å [distorted cuboctahedron]", "Pd2": "5 Ga (1 at 2.49 and 4 at 2.56 Å) and 4 La at 3.35 Å", "Ag": "4 Ga at 2.58 Å, 4 Pd at 3.12 Å and 4 La at 3.42 Å [distorted cuboctahedron]", "Ga1 and Ga2": "4 Pd at 2.56 Å, 4 Ga at 3.12 Å and 4 La at 3.34 Å", "Ga3": "3 Pd (1 at 2.49 and 2 at 2.58 Å), 2 Ag at 2.58 Å and 4 La at 3.37 Å"}, "lowest_mixture_of_other_formulas": [{"formula": "La2Pd3Ga5", "space_group": "Ibam", "share_of_atoms": 0.5, "formation_energy_eV_per_atom": -0.854, "structure_is_from": "Alexandria"}, {"formula": "LaPd2Ga2", "space_group": "P4/nmm", "share_of_atoms": 0.375, "formation_energy_eV_per_atom": -0.87, "structure_is_from": "the Materials Project"}, {"formula": "La14Ag51", "space_group": "P-6", "share_of_atoms": 0.116, "formation_energy_eV_per_atom": -0.253, "structure_is_from": "the Materials Project"}, {"formula": "Ag", "share_of_atoms": 0.009}], "energy_above_that_mixture_meV_per_atom": 24}, "notes_on_the_results": {"notes": ["No lower state came from starting with parallel or opposed spins."]}, "run_times": {"relaxation_and_ground_state": ["The learned potential PET-MAD, first guess at the structure, which DFT may not use (10 atoms): 11 s on 4 vCPUs (Intel Xeon).", "r²SCAN single point, 8 runs (10 atoms): from 13 s (196 k-points, light settings) to 37 s (192 k-points, spin-polarised, light settings) on 4 vCPUs (AMD EPYC), summing to 3.3 min.", "r²SCAN single point, 4 runs (20 atoms, spin-polarised, light settings): from 20 s (98 k-points) to 36 s (96 k-points) on 16 vCPUs (AMD EPYC), summing to 1.7 min.", "r²SCAN relaxation (10 atoms, 196 k-points, 6 steps): 12 s on 16 vCPUs (AMD EPYC).", "r²SCAN single point with band energies (10 atoms, 256 k-points, bands at 115 k-points): 14 s on 16 vCPUs (AMD EPYC).", "Together these used 48 vCPU-minutes."]}}